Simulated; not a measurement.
{"formula": "Sr5Al5Ge", "space_group": "P-6m2", "property": "relaxed structure and formation energy", "method": {"name": "r²SCAN", "program": "dft", "known_error": "On alloys and other crystals with few anions or none in our tests, it missed measured formation enthalpies by 0.05 eV per atom and volumes by 1.5% on average. Its competing phases and elements may have used one too. Put on one zero, their energies agreed within 0.13 meV per atom in nine of ten, but about one magnetic run in fifty ended in another state."}, "notes": ["A learned potential took the relaxation's first steps, and DFT finished it. No distortion of lower symmetry was looked for, except any that an order of spins or orbitals brings, so the crystal may be unstable against one.", "The hull is built from a list of measured and predicted phases of these elements, in the same method. Most of those were relaxed by a learned potential and then loosely by DFT, which in a few left the potential's cell as it was.", "The states at the Fermi level are averaged over about 0.1 eV.", "A label such as Sr1 counts that element's sites, in the structure's order.", "The formation energy is relative to fcc Sr (ferromagnetic in r²SCAN, unlike the real metal; the moments lower that metal by about 8 meV per Sr atom), fcc Al and diamond Ge.", "Our list of phases has no other structure of this formula, so none was compared."], "values": {"formation_energy_eV_per_atom": -0.363, "energy_above_hull_meV_per_atom": 28, "cohesive_energy_eV_per_atom": 3.16, "band_gap_eV": 0.0, "states_at_fermi_level_per_eV_per_atom": 0.37, "unenhanced_sommerfeld_coefficient_mJ_per_K2_per_mol_of_atoms": 0.88, "density_g_per_cm3": 3.48, "volume_Å3_per_atom": 28.04, "magnetic_order": "none", "dimensions_of_bonding": 3, "is_polar": false, "nearest_neighbours_Å": {"Al–Al": 2.69, "Sr–Al": 3.3, "Sr–Ge": 3.33}, "neighbours": {"Sr1": "2 Al at 3.30 Å, 3 Ge at 3.33 Å and 6 Sr at 3.91 Å", "Sr2": "9 Al (3 at 3.33 and 6 at 3.47 Å), 1 Ge at 3.44 Å and 4 Sr (3 at 3.60 and 1 at 3.85 Å)", "Sr3": "6 Al (3 at 3.55 and 3 at 3.68 Å), 7 Sr (3 at 3.60, 3 at 3.91 and 1 at 4.11 Å) and 3 Ge at 3.91 Å", "Al1": "3 Al at 2.69 Å and 7 Sr (1 at 3.30, 3 at 3.33 and 3 at 3.55 Å)", "Al2": "6 Al (2 at 2.69, 2 at 2.78 and 2 at 2.98 Å) and 6 Sr (4 at 3.47 and 2 at 3.68 Å) [icosahedron]", "Ge": "11 Sr (3 at 3.33, 2 at 3.44 and 6 at 3.91 Å)"}, "lowest_mixture_of_other_formulas": [{"formula": "Sr7Al10", "space_group": "R-3m", "share_of_atoms": 0.386, "formation_energy_eV_per_atom": -0.29, "structure_is_by_analogy": true}, {"formula": "SrAl2", "space_group": "Imma", "share_of_atoms": 0.341, "formation_energy_eV_per_atom": -0.3, "structure_is_from": "the Materials Project"}, {"formula": "Sr2Ge", "space_group": "Pnma", "share_of_atoms": 0.273, "formation_energy_eV_per_atom": -0.649, "structure_is_from": "the Materials Project"}], "energy_above_that_mixture_meV_per_atom": 28}, "structure": {"cell": {"a": 5.761, "c": 10.729}, "sites": [["Sr", "1a", 0, 0, 0], ["Sr", "2h", "1/3", "2/3", 0.3205], ["Sr", "2i", "2/3", "1/3", 0.1917], ["Al", "2g", 0, 0, 0.3074], ["Al", "3k", 0.8277, 0.1723, 0.5], ["Ge", "1c", "1/3", "2/3", 0]], "relaxed_in": "r²SCAN", "before_relaxation": {"source": "a calculated one from the Alexandria database", "space_group": "P-6m2", "cell": {"a": 5.798, "c": 10.688}, "sites": [["Sr", "1a", 0, 0, 0], ["Sr", "2h", "1/3", "2/3", 0.3222], ["Sr", "2i", "2/3", "1/3", 0.1929], ["Al", "2g", 0, 0, 0.3069], ["Al", "3k", 0.8264, 0.1736, 0.5], ["Ge", "1c", "1/3", "2/3", 0]]}}, "notes_on_the_results": {"notes": ["The relaxed crystal is itself among the listed phases, one from Alexandria.", "No moments survive from a start with parallel spins."]}, "run_times": {"relaxation_and_ground_state": ["The learned potential PET-MAD, first guess at the structure, which DFT may not use (11 atoms): 12 s on 4 vCPUs (AMD EPYC).", "r²SCAN single point, 4 runs (11 atoms): from 12 s (144 k-points, light settings) to 24 s (144 k-points, spin-polarised, light settings) on 4 vCPUs (AMD EPYC), summing to 80 s.", "r²SCAN relaxation, 2 runs (11 atoms): 11 s (405 k-points, 4 steps) and 12 s (196 k-points, 5 steps) on 16 vCPUs (AMD EPYC).", "r²SCAN single point with band energies (11 atoms, 196 k-points, bands at 76 k-points): 13 s on 16 vCPUs (AMD EPYC).", "Together these used 16 vCPU-minutes."]}}